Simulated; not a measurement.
{"formula": "NaCaSiO3(OH)", "space_group": "P2_1", "property": "point defect", "of": {"defect": "P on Si's site"}, "method": {"name": "r²SCAN supercell at one k-point, searched from several starting structures in PBEsol, corrected for its size, and set against HSE06's band edges", "program": "VASP 6.6.1, with our DFT code for the band edges and the permittivity, and pydefect 0.10.1 for the correction"}, "notes": ["Charges from +1 to −1 were calculated, in a supercell of 96 atoms whose images lie 9.8 Å apart. There, at one mean-value k-point, away from Γ, VASP relaxed twelve defect structures with PBEsol, and then, with r²SCAN, the best at each charge that the defect held. A relaxation stops, often at its first step in the second functional, once it is predicted to gain under 4 meV more in the first or 8 meV in the second, and that gain is counted. One that runs out of steps may have up to 50 meV left. The size correction (after Kumagai and Oba) uses a static permittivity of 6.8 to 12.1 by axis.", "The remaining notes are on the crystal's structure and ground state.", "The gap in r²SCAN is typically 20 to 30% too narrow, by our tests."], "caution": "Some of these results are doubtful; see the notes after them.", "values": {"host_band_gap_eV": 6.29, "stable_charges": [1, -1], "transition_levels": [{"charges": "+1/-1", "above_valence_band_eV": 5.13, "below_conduction_band_eV": 1.16}], "formation_energy_with_fermi_level_at_valence_band_top_eV": {"+1": -2.44, "-1": 7.82}, "formation_energy_with_fermi_level_in_mid_gap_eV": 0.7, "growth_for_these_energies": {"favours_the_defect": "most", "chemical_potentials_from_elements_at_0_K_eV": {"P": -5.72, "Si": -5.92}, "in_equilibrium_with": ["H₂ gas at 1000 K and 1 bar", "solid NaCaPO₄ from the Materials Project"]}}, "structure": {"cell": {"a": 5.4, "b": 7.033, "c": 5.453, "beta": 116.46}, "sites": [["Na", "2a", 0.1376, 0, 0.2572], ["Ca", "2a", 0.504, 0.2516, -0.007], ["H", "2a", 0.4603, 0.268, 0.4639], ["Si", "2a", 0.1566, 0.5116, 0.3737], ["O", "2a", 0.1755, 0.0024, 0.802], ["O", "2a", 0.2651, 0.5047, 0.7032], ["O", "2a", 0.2885, 0.6928, 0.2884], ["O", "2a", 0.2888, 0.315, 0.2948]], "relaxed_in": "r²SCAN", "starting_structure": "a measured one from the Crystallography Open Database"}, "ground_state": {"method": "r²SCAN", "program": "our DFT code", "energy_above_hull_meV_per_atom": 0, "magnetic_order": "none"}, "notes_on_the_results": {"notes": ["Aligned by the mean electrostatic potential, HSE06's valence-band top lies 0.78 eV below r²SCAN's, and its conduction-band bottom 0.26 eV above r²SCAN's, whose gap is 5.25 eV with the supercell's settings. Unless it is said below, a deep level stays put while those edges move, so its depth changes by that edge's shift.", "The level (+1/−1) takes more than one electron at once (negative U), and there the charge 0 lies 0.65 eV higher with its electron self-trapped (and its self-interaction taken out).", "At a charge of +1, it has 4 O at 1.55 Å, where Si had 4 O at 1.61 to 1.70 Å. At a charge of −1, it has 3 O at 1.59 to 1.62 Å, where Si had 4 O at 1.61 to 1.70 Å (of which 1 O is now 3.11 Å away), and lies 1.1 Å off the site, and one H atom has moved 2.0 Å off its site.", "These further numbers aren't settled. The distortion that traps the electron costs 3.30 eV, so that its light would peak at 2.49 eV.", "With the Fermi level at the valence-band top, the formation energy is 3.34 eV at a charge of 0. By these runs that charge is never stable.", "H₂ and O₂ are taken as no richer than at 1000 K and 1 bar, and all else is at 0 K. With the Fermi level less than 2.44 eV above the valence-band top its energy is below zero, so it would form until it had pushed the Fermi level back.", "Only the nearest neighbours are listed, so longer bonds may be left out. HSE06 often makes so wide a gap too narrow, by a few tenths of an eV or, in the widest, by over 2 eV, so levels may lie further from one edge or both than is given, and one just inside the true gap may be missed. The edges' error also passes into the formation energies of charged states, and of those with a shallow or localised carrier."], "on_the_method": {"known_error": "Twenty donors' levels were 0.15 eV from measured ones on average, but the seven deeper than 0.1 eV were 0.4 off and the worst 1.4; formation energies were 0.5 eV off for Schottky and Frenkel pairs, nearly all in halides, and a like calculation of neutral oxygen vacancies was 0.8 eV off."}}, "run_times": {"this_property": ["Our DFT code, r²SCAN single point (16 atoms, 48 k-points): 11 s on 4 vCPUs (Intel Xeon Platinum 8488C).", "Our DFT code, HSE06 single point with band energies (16 atoms, 32 k-points, bands at 1 k-point): 38 s on 16 vCPUs (AMD EPYC).", "Our DFT code, r²SCAN single point with band energies (16 atoms, 96 k-points, bands at 4 k-points): 22 s on 4 vCPUs (AMD EPYC).", "Our DFT code, r²SCAN DFPT Γ-point phonons, permittivity and Born charges with their ground state (16 atoms, 48 k-points, further k-points of its own for the field's response): 29 s on 16 vCPUs (AMD EPYC).", "pydefect, finite-size charge corrections, 14 runs: 2 to 6 s each on 4 vCPUs (AMD EPYC), summing to 40 s.", "Its runs, timed or not, include those on the perfect crystal, and any on an element, but not those behind its hull of competing phases."]}}